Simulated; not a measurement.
{"formula": "In2SnBi", "space_group": "P4/mmm", "property": "electric field gradients and quadrupole couplings", "method": {"name": "r²SCAN+rVV10", "program": "dft", "known_error": "In our tests on 74 crystals, 83 quadrupole couplings of various elements lay typically 10% from the measured ones, and within 25% four times in five, though small ones can be far off."}, "notes": ["The gradients are for atoms at rest. Vzz is the tensor's principal value of largest size. A coupling is the size of eQVzz/h, for the isotope's tabulated quadrupole moment Q (Stone, IAEA, INDC(NDS)-0833, 2021, and for Bi arXiv:2503.19488). The gradients are calculated with harder PAW data than usual, which can change the gradients at elements other than Bi by about a tenth.", "Spin–orbit coupling is left out, which can move the gradients at and beside In, Sn and Bi. In our tests it moved some heavy elements' by next to nothing, and Bi's in Bi₂Se₃ by over half."], "caution": "Some of these results are doubtful; see the notes after them.", "values": {"sites": {"In": {"Vzz_1e21_V_per_m2": -3.21, "asymmetry": 0.22, "isotope": "115In", "quadrupole_coupling_size_MHz": 59.9, "highest_NQR_line_MHz": 9.94}, "Sn": {"Vzz_1e21_V_per_m2": -4.94, "asymmetry": 0.0}, "Bi": {"Vzz_1e21_V_per_m2": -20.0, "asymmetry": 0.0, "Vzz_axis": "along c", "isotope": "209Bi", "quadrupole_coupling_size_MHz": 204, "highest_NQR_line_MHz": 34.0}}}, "structure": {"cell": {"a": 5.063, "c": 4.309}, "sites": [["In", "2e", 0, 0.5, 0.5], ["Sn", "1a", 0, 0, 0], ["Bi", "1c", 0.5, 0.5, 0]], "relaxed_in": "r²SCAN+rVV10", "starting_structure": "a calculated one from the Alexandria database"}, "ground_state": {"method": "r²SCAN+rVV10", "program": "dft", "energy_above_hull_meV_per_atom": 108, "magnetic_order": "none"}, "notes_on_the_results": {"notes": ["By Löwdin's projections, Bi's p orbital along the axis of Vzz holds 1.05 electrons, and the two across it 0.98 each on average. These counts move charge from anions to cations, so they compare only between sites with like neighbours, and to about 0.03 electron. In our tests an imbalance of under 0.2 electron followed the gradient poorly.", "At In and Sn, a coarser mesh of k-points may change the gradient by up to a quarter, or by 0.04 × 10²¹ V/m² where it is small."]}, "run_times": {"this_property": ["r²SCAN+rVV10 single point with electric field gradients, 2 runs (4 atoms, 800 eV cutoff): 18 s (3,328 k-points) and 19 s (8,712 k-points) on 16 vCPUs.", "r²SCAN+rVV10 single point (4 atoms, 1,936 k-points): 30 s on 4 vCPUs (Intel Xeon).", "Together these used 12 vCPU-minutes."]}}